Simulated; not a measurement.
{"material": "amorphous W₆₅Si₂₉Al₆", "nominal_atomic_percent": {"Al": 6.0, "Si": 29.0, "W": 65.0}, "how_its_cells_were_made": "The learned potential PET-MAD-S 1.6 cooled 6 melts of about 100 atoms (starting temperature 2900 to 3100 K) at 32 to 34 K/ps, with its pressure corrected to DFT's, to 45% of their starting temperature, and then to 300 K in a few ps. VASP, in r²SCAN at one k-point, without spin, then relaxed each glass's atoms and volume at 0 K. So fast a quench leaves more disorder than a real glass has, and the composition may really crystallise or unmix.", "cell": "Number 2 of 5. One cell's values scatter about the glass's.", "atoms_in_the_cell": {"Al": 6, "Si": 29, "W": 65}, "structure": {"method": "A learned potential's quench, relaxed in r²SCAN by VASP.", "cubic_cell_side_angstrom": 11.504, "positions_angstrom": {"Al": [[6.45, 5.89, 0.35], [1.54, 4.58, 2.06], [4.31, 9.86, 6.34], [11.34, 6.47, 8.59], [3.58, 0.28, 2.32], [10.78, 2.83, 8.69]], "Si": [[2.85, 7.06, 3.53], [7.12, 7.22, 5.17], [7.84, 0.24, 3.77], [2.14, 4.1, 8.96], [3.22, 9.73, 0.68], [8.31, 8.94, 9.11], [4.65, 0.6, 11.44], [4.37, 5.07, 6.89], [5.22, 11.42, 4.14], [2.44, 2.34, 3.9], [8.86, 4.95, 7.51], [10.22, 8.12, 10.72], [11.09, 11.24, 0.89], [8.37, 10.04, 5.82], [4.48, 0.48, 8.21], [1.77, 8.47, 8.84], [6.41, 7.26, 9.58], [8.44, 4.97, 2.58], [1.62, 10.63, 4.79], [1.98, 5.72, 5.29], [3.02, 4.22, 11.15], [7.06, 11.11, 0.25], [0.6, 4.26, 6.93], [11.01, 0.39, 7.43], [10.34, 2.07, 3.69], [9.11, 1.62, 10.34], [7.11, 2.45, 5.77], [9.98, 4.27, 10.55], [0.13, 5.8, 0.32]], "W": [[4.66, 5.25, 9.51], [6.26, 4.85, 4.89], [5.01, 2.37, 4.32], [10.65, 10.98, 3.52], [5.26, 7.17, 2.96], [9.17, 6.15, 0.47], [6.57, 6.03, 7.4], [5.65, 9.46, 1.58], [3.58, 9.51, 3.64], [2.04, 8.38, 6.12], [6.39, 0.1, 6.65], [3.44, 0.76, 5.86], [2.77, 3.29, 6.26], [3.47, 2.71, 1.54], [4.25, 7.93, 8.45], [8.02, 3.38, 0.59], [0.64, 8.37, 3.8], [11.41, 0.38, 9.82], [2.14, 6.47, 10.41], [6.62, 1.32, 9.86], [1.77, 7.55, 1.29], [6.05, 10.12, 9.58], [3.31, 10.37, 9.72], [3.64, 4.66, 3.9], [4.51, 7.3, 5.65], [9.3, 10.54, 10.83], [10.78, 6.19, 2.83], [10.53, 8.64, 1.56], [5.45, 3.3, 11.4], [1.41, 10.27, 2.21], [9.05, 5.57, 4.96], [8.39, 10.03, 2.13], [6.51, 9.41, 4.28], [7.39, 4.31, 9.64], [0.78, 1.62, 2.14], [0.84, 9.46, 10.97], [2.01, 0.56, 0.01], [0.61, 1.3, 5.42], [9.18, 0.9, 5.7], [4.59, 7.85, 11.26], [8.73, 11.2, 8.14], [9.12, 1.13, 1.54], [9.41, 8.38, 4.25], [5.91, 4.17, 2.38], [9.08, 7.66, 6.96], [1.6, 1.73, 8.18], [0.33, 4.04, 4.34], [6.21, 1.3, 1.88], [0.85, 3.11, 11.05], [7.78, 7.37, 2.55], [1.85, 10.7, 7.5], [3.65, 2.26, 9.76], [5.45, 2.88, 7.56], [7.97, 2.81, 3.54], [2.27, 6.14, 7.68], [3.91, 5.71, 1.3], [8.88, 6.54, 9.39], [8.2, 2.35, 7.98], [10.53, 3.66, 1.58], [9.96, 3.34, 6.06], [10.87, 9.23, 8.54], [6.57, 8.87, 7.19], [11.31, 6.8, 5.78], [7.61, 8.43, 11.49], [10.91, 9.87, 5.93]]}}, "density": {"method": "The volume that VASP's r²SCAN gave after the learned potential's quench.", "known_error": "Against 31 measured amorphous metals it was 3% high on average, and its root-mean-square error in a change was 9%.", "g_per_cm3": 14.1}, "resistivity": {"method": "Calculated by the Kubo–Greenwood formula, in r²SCAN without spin, by our plane-wave PAW DFT code, at 500 eV on a shifted 3×3×3 mesh. The formula's delta function is broadened to a half-width of 0.1 eV at 1/e of its height. The conductivity is averaged over the axes. The structure is VASP's relaxed one, with no thermal motion, so the temperature enters only by the Fermi function. Spin–orbit coupling, localisation beyond the cell, and a real sample's impurities, voids and surfaces are left out.", "known_error": "It narrowly missed our bar on 93 measured amorphous metals with under 40% of Mn, Fe and Co. It was about 10% low on average, and the root-mean-square error of the logarithm was 26% (32% among films), against 53% for one constant. By a split made afterwards, the 71 that are based on transition metals give 21% against 28%, with 83% of clearly different pairs in the right order, where our bar is 85%. All ten that measure over 300 µΩ cm came out at 0.4 to 0.7 of that. Only one of the 93 held nitrogen, and none was a boride or phosphide of an early transition metal.", "cautions": ["Some of these results are doubtful; see the notes after them."], "at_300_k_microohm_cm": 203.0, "at_other_broadenings_microohm_cm": {"0.05 eV": 220.0, "0.2 eV": 191.0, "0.4 eV": 172.0}, "notes_on_the_results": {"cautions": ["In this cell, the program found no broadening at which the conductivity is level at 300 K.", "The ten checked alloys that were calculated at over 200 µΩ cm came out at 0.5 to 1.4 of their measured values, and mostly too low."]}}, "density_of_states": {"method": "Our sums over the same levels, in r²SCAN without spin, by our plane-wave PAW DFT code, each broadened by exp(−x²/s²) with s = 0.15 eV, and counting both spins.", "known_error": "It wasn't checked against measurements. A measured Sommerfeld coefficient is larger than the bare one, by the electrons' coupling to vibrations and spins.", "at_the_fermi_level_per_ev_and_atom": 0.48}, "run_times": ["r²SCAN ground state and Kubo–Greenwood sums in our DFT code (100 atoms): 186 s on 16 vCPUs (AMD EPYC)."]}